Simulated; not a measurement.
{"title": "H₂O breaking the Si–Si back bond of (*Ge)(*Si)Si(OH)₂, on Si₀.₅Ge₀.₅(100)-(2×1), with one H on each dimer atom (after 1 H₂O), at site 2", "sort": "cleavage of a back bond", "process": "chemical etching, by neutral molecules or atoms in a vacuum, with no ions, light or solvent", "equation": "(*Ge)(*Si)Si(OH)₂ + H₂O(g) → (*Ge)Si(OH)₃ + *SiH", "notation": "A star marks an atom that is bound to the rest of the solid, a dot a dangling bond, and (g) one molecule or atom in the gas.", "surface": "Si₀.₅Ge₀.₅(100)-(2×1), with one H on each dimer atom. On the reacting Si atom, OH took the place of H. The surface had already been through (*Ge)(*GeH)(*Si)Si(OH) + H₂O(g) → (*Ge)(*Si)Si(OH)₂ + *GeH₂. Each earlier step gave the lowest such product that a search found, whatever its barrier.", "molecules": ["H₂O, water"], "series": [{"series": "A molecule breaks one of a surface atom's bonds (the etchant: H₂O; the surface: Si₀.₅Ge₀.₅(100)-(2×1), with one H on each dimer atom; the site: 2; the bond: to *Si (a back bond); the atom's end groups: (OH)₂; the atom's bonds to the solid: 2; the earlier steps: 1 × H₂O)", "what_changes": "the proton's relay", "here": "none"}, {"series": "A molecule breaks one of a surface atom's bonds (the etchant: H₂O; the proton's relay: none; the surface: Si₀.₅Ge₀.₅(100)-(2×1), with one H on each dimer atom; the site: 2; the atom's end groups: (OH)₂; the atom's bonds to the solid: 2; the earlier steps: 1 × H₂O; the kind of bond: one to the solid)", "what_changes": "the bond", "here": "to *Si (a back bond)"}, {"series": "A molecule breaks one of a surface atom's bonds (the etchant: H₂O; the proton's relay: none; the atom's end groups: (OH)₂; the atom's bonds to the solid: 2; the earlier steps: 1 × H₂O; the kind of bond: one to the solid)", "what_changes": "the surface and its site, and where an atom has unlike bonds the one that breaks", "here": "Si₀.₅Ge₀.₅(100)-(2×1), with one H on each dimer atom; site 2; (*Ge)(*Si)Si(OH)₂; bond to *Si (a back bond)"}, {"series": "A molecule breaks one of a surface atom's bonds (the etchant: H₂O; the proton's relay: none; the surface: Si₀.₅Ge₀.₅(100)-(2×1), with one H on each dimer atom; the site: 2; the atom's end groups at first: (OH); the kind of bond: one to the solid; the earlier steps' gas: H₂O)", "what_changes": "the number of earlier steps on that atom, and where an atom has unlike bonds the one that breaks", "here": "1, (*Ge)(*Si)Si(OH)₂, bond to *Si (a back bond)"}], "method": {"slab": "The slab was cut from the bulk crystal, with 7 atomic layers and an H-capped back. The lowest 2 layers and their H are held. For this record DFT relaxed all but the 32 held atoms of the slab's 84 (Ge₂₈Si₂₈H₂₆O₂), in a periodic cell of 11.07 by 11.07 Å at 90° (1.22 nm²) that is 25 Å high. The cell's sides and the held atoms' places were set beforehand, with our DFT code, another plane-wave PAW code.", "dft": "Plane-wave PAW DFT in VASP 6.6.1, with a cutoff of 500 eV, a 2×2 mesh of k-points shifted from Γ by 0.5 and 0.5 of a step, Gaussian smearing of 0.01 eV and a dipole correction. Each gas is one molecule in a box, at the same cutoff. The PAW datasets are VASP's Ge_GW, H_GW, O_GW_new and Si, whose projectors are applied in real space on slabs. Structures were converged on r²SCAN+rVV10's own forces, to 0.03 eV/Å unless a doubt says otherwise, by our optimiser, in which a learned potential only chooses the next point. Each energy is then a single point from a fresh start, with its total moment held at a whole number. Where a closed shell on a slab had orbitals that polarise easily, or a narrow gap, a start with opposed moments was tried too, and a triplet if that won, if the gap was narrow or, in r²SCAN+rVV10, if one atom had filled and empty levels close together. A molecule with a small gap was tried at other total moments. Other methods began from r²SCAN+rVV10's moments, and on a slab kept an open shell's total. The lowest state is given, and that search can miss a lower one. The values in HSE06-D3(BJ), rev-vdW-DF2 and RPBE are such single points on r²SCAN+rVV10's structures, and not those methods' own minima or saddles. RPBE has no dispersion term, so can put a state that dispersion binds, as it does a large adsorbed molecule, far too high. Short launches in RPBE start each run, seed its spins, and print the charges of r²SCAN+rVV10's orbitals, which they then hold still. Their energies and forces, of which VASP can warn, aren't used. HSE06's exact exchange is on VASP's coarser grid (PRECFOCK = Fast), which by an estimate puts about 1% of such cases off by 0.02 to 0.05 eV, or over 10% of a small value.", "search": "Paths were searched with the potential PET-MAD (PET-MAD-S 1.6, learned from r²SCAN without spin), with D3(BJ) added. From 1 choice of reacting atoms it relaxed 98 poses with the bonds half made, tried to climb from 4 of them to saddles, and drove the bonds from 10 other starts, and found 13 paths, repeats included. 3 of the lowest paths were then tried in DFT. The record gives one that runs downhill from the gas if there is one, and otherwise the lowest, preferring those without side reactions. Each saddle has a negative curvature in DFT, and was followed down on both sides. A lower path, or another reaction altogether, may exist. Any barrier between the gas and the path's start wasn't searched for in DFT. Beside those counts, a second search from 23 new starts, with another learned potential, offered DFT no further path. The lowest product was also sought by a second search, from new starts.", "clusters": "A value “on a cluster” is the slab's in HSE06-D3(BJ), plus the named method's less HSE06-D3(BJ)'s on H16Ge2O3Si4, which is cut from each structure around the reacting atoms, with H on its 11 cut bonds. A gas is its own cluster. Those runs are PySCF's, all-electron and scalar-relativistic (X2C), with density fitting and no counterpoise correction. The functionals are in x2c-TZVPPall with added diffuse functions, and the VV10 and rVV10 terms are evaluated on densities that were converged without them. CCSD(T) is on restricted Hartree–Fock orbitals in x2c-TZVPPall, with a frozen core, and without the empty natural orbitals that MP2 and HSE06 hardly fill. MP2 adds those orbitals and the step to x2c-QZVPPall with diffuse functions, without extrapolating. Whatever the cluster leaves out, such as most of a molecule's binding by dispersion, stays the hybrid's. As a test of the cut, the change from r²SCAN+rVV10 to HSE06-D3(BJ) in the barrier differs by 0.05 eV between cluster and slab, or 4% of that value. In six steps of deposition, ωB97M-V's values on a cluster lay a mean 0.07 eV (6%) from its values on the whole slab in our DFT code, mostly binding more, and 0.19 eV (25%) for one adsorption.", "zero_point_terms": "They are harmonic, from the vibrations of 14 atoms at and around the reacting bonds, with all the others held. DFT's are from central differences of 0.03 Å, which soften the turning of an X–H, so that a free H₂'s or HF's reads up to about 200i cm⁻¹. "}, "known_errors": ["Where 17 saddles from the same search were set against experiments, mostly for small molecules on silicon and metals, r²SCAN+rVV10's energy from the gas was off by 0.38 eV on average (70% of their mean size), and too low in 16. Against seven measured activation energies of eliminations from silanes, halodisilanes and germanes in the gas, r²SCAN+rVV10 with zero-point terms was off by 0.18 eV on average (8%), and missed our mark on the changes between like reactions (0.28 eV off, or about 100% of their mean size). On those molecules ωB97M-V (7%) and CCSD(T) (5%) met our marks. The highest step of one atom's removal didn't predict the measured activation energies of eight whole etches of Si and SiO₂, and missed our mark. Three of those, all by halogens or their atoms, had a stage for which no path to a stable product was found, and the other five were off by 0.8 eV on average (about 80%). These checks, and any counts of repeated searches, are from calculations in our DFT code, another code. The quickest 26 of 28 steps that were searched afresh in both codes had the same sort of outcome, though in one a search found only a part of the path. Their r²SCAN+rVV10 barriers and other energies differed by a mean 0.018 eV (under 2%), and by at most 0.05 eV but for two reaction energies (0.13 and 0.28 eV), whose searches probably found different products. The other 2 weren't compared.", "In a random 44 steps with a whole barrier, a harder search from another seed moved that by a mean 0.04 eV (3%), and lowered no highest saddle by over 0.05 eV, but in two it found only a barrier 0.3 or 0.5 eV (5 or 48%) higher. Of eight with a partial or stray path, it lowered one by 1.05 eV (75% of those barriers' mean). Of 11 with no barrier, it gave a saddle in one. ", "Energies are electronic ones, extrapolated to no smearing, with no zero-point, thermal or entropy terms and no spin–orbit coupling. They hold for this slab and coverage, and the slab's size wasn't varied for this case.", "A surface that earlier steps prepared may not be in its lowest form. "], "doubts": ["The alloy is one random arrangement, with each layer half Ge and every dimer Si–Ge, whereas Ge gathers at a real face."], "reacting_bonds": {"mechanism_searched": "The reacting Si atom gains OH, and the Si atom from which it parts gains H.", "site_and_mechanism": "directly", "bonds_to_form": ["Si49–O85", "Si42–H86"], "bonds_to_break": ["O85–H86", "Si49–Si42"]}, "outcome": "One saddle was found on the path.", "values": [{"quantity": "barrier", "definition": "The energy of the saddle less that of the adsorbed complex. The path itself starts 0.25 eV above the latter, and no barrier between those two was calculated.", "eV": {"r²SCAN+rVV10": 1.31, "CCSD(T) on a cluster": 1.41, "HSE06-D3(BJ)": 1.3, "rev-vdW-DF2": 1.28, "RPBE": 1.46, "ωB97M-V on a cluster": 1.31}, "agreement": "The slab's 3 methods with dispersion span 0.03 eV, or 2% of r²SCAN+rVV10's value.", "zero_point_term_to_add_eV": {"r²SCAN+rVV10": -0.03}}, {"quantity": "saddle's energy from the gas", "definition": "The energy of the saddle less that of the reactants apart. It's negative where the saddle lies below the gas's level.", "eV": {"r²SCAN+rVV10": 0.8, "CCSD(T) on a cluster": 0.99, "HSE06-D3(BJ)": 0.84, "rev-vdW-DF2": 0.81, "RPBE": 1.27, "ωB97M-V on a cluster": 0.86}, "agreement": "The slab's 3 methods with dispersion agree on the sign, and span 0.04 eV, or 5% of r²SCAN+rVV10's value. RPBE, without dispersion, has the same sign as r²SCAN+rVV10.", "zero_point_term_to_add_eV": {"r²SCAN+rVV10": 0.08}}, {"quantity": "reverse barrier", "definition": "The energy of the saddle less that of the path's end.", "eV": {"r²SCAN+rVV10": 1.77, "CCSD(T) on a cluster": 1.93, "HSE06-D3(BJ)": 1.63, "rev-vdW-DF2": 1.62, "RPBE": 1.67, "ωB97M-V on a cluster": 1.88}, "agreement": "The slab's 3 methods with dispersion span 0.15 eV, or 8% of r²SCAN+rVV10's value.", "zero_point_term_to_add_eV": {"r²SCAN+rVV10": 0.05}}, {"quantity": "adsorption energy", "definition": "The energy of the adsorbed complex less that of the reactants apart. It's negative where the gas binds, before it reacts. Only places near the reacting sites were searched.", "eV": {"r²SCAN+rVV10": -0.5, "CCSD(T) on a cluster": -0.43, "HSE06-D3(BJ)": -0.46, "rev-vdW-DF2": -0.47, "RPBE": -0.2, "ωB97M-V on a cluster": -0.44}, "agreement": "The slab's 3 methods with dispersion agree on the sign, and span 0.04 eV, or 8% of r²SCAN+rVV10's value. RPBE, without dispersion, has the same sign as r²SCAN+rVV10.", "zero_point_term_to_add_eV": {"r²SCAN+rVV10": 0.1}}, {"quantity": "reaction energy", "definition": "The energy of the path's end less that of the reactants apart. It's negative where the step releases energy. The product is the minimum in which this path ends, and may not be the lowest.", "eV": {"r²SCAN+rVV10": -0.96, "CCSD(T) on a cluster": -0.94, "HSE06-D3(BJ)": -0.79, "rev-vdW-DF2": -0.82, "RPBE": -0.41, "ωB97M-V on a cluster": -1.02}, "agreement": "The slab's 3 methods with dispersion agree on the sign, and span 0.17 eV, or 18% of r²SCAN+rVV10's value. RPBE, without dispersion, has the same sign as r²SCAN+rVV10.", "zero_point_term_to_add_eV": {"r²SCAN+rVV10": 0.02}}], "rate_constants": {"about": "log₁₀ of rates in s⁻¹ over one saddle at one site, by harmonic transition-state theory. Each takes its method's energies, and r²SCAN+rVV10's quantum vibrations of the atoms that the zero-point terms cover, with those under 50 cm⁻¹ raised to that. The spread is that of the methods with dispersion. It isn't the whole error, since tunnelling, other paths, anharmonic motion and the other atoms' entropy are left out. None is given where a barrier is too low for the theory, or from a molecule that the method binds by under 3kT. They haven't been checked against measurements, and aren't rates of growth or etching.", "tables": [{"of": "From the gas over the saddle. It's for a free site and an ideal gas at 1 Torr, and holds while adsorbed molecules mostly desorb again. None is given where they would mostly fill the site.", "rates": [{"celsius": 25, "log10_per_second": {"r²SCAN+rVV10": -12.6, "CCSD(T) on a cluster": -15.7, "HSE06-D3(BJ)": -13.2, "rev-vdW-DF2": -12.7, "RPBE": -20.4, "ωB97M-V on a cluster": -13.6}, "spread_in_decades": 3.1}, {"celsius": 250, "log10_per_second": {"r²SCAN+rVV10": -6.5, "CCSD(T) on a cluster": -8.2, "HSE06-D3(BJ)": -6.8, "rev-vdW-DF2": -6.5, "RPBE": -10.9, "ωB97M-V on a cluster": -7.0}, "spread_in_decades": 1.7}, {"celsius": 600, "log10_per_second": {"r²SCAN+rVV10": -3.1, "CCSD(T) on a cluster": -4.2, "HSE06-D3(BJ)": -3.3, "rev-vdW-DF2": -3.1, "RPBE": -5.8, "ωB97M-V on a cluster": -3.4}, "spread_in_decades": 1.1}]}, {"of": "From the adsorbed complex over the saddle. The molecule can desorb instead, so this doesn't rank gases by how readily they react.", "rates": [{"celsius": 25, "log10_per_second": {"r²SCAN+rVV10": -9.8, "CCSD(T) on a cluster": -11.6, "HSE06-D3(BJ)": -9.7, "rev-vdW-DF2": -9.3, "RPBE": -12.4, "ωB97M-V on a cluster": -9.8}, "spread_in_decades": 2.3}, {"celsius": 250, "log10_per_second": {"r²SCAN+rVV10": -0.5, "CCSD(T) on a cluster": -1.6, "HSE06-D3(BJ)": -0.5, "rev-vdW-DF2": -0.3, "RPBE": null, "ωB97M-V on a cluster": -0.5}, "spread_in_decades": 1.3}, {"celsius": 600, "log10_per_second": {"r²SCAN+rVV10": 4.4, "CCSD(T) on a cluster": 3.7, "HSE06-D3(BJ)": 4.4, "rev-vdW-DF2": 4.5, "RPBE": null, "ωB97M-V on a cluster": 4.4}, "spread_in_decades": 0.8}]}, {"of": "Backwards from the path's end over the saddle.", "rates": [{"celsius": 25, "log10_per_second": {"r²SCAN+rVV10": -18.3, "CCSD(T) on a cluster": -21.1, "HSE06-D3(BJ)": -16.0, "rev-vdW-DF2": -15.9, "RPBE": -16.7, "ωB97M-V on a cluster": -20.2}, "spread_in_decades": 5.2}, {"celsius": 250, "log10_per_second": {"r²SCAN+rVV10": -5.0, "CCSD(T) on a cluster": -6.6, "HSE06-D3(BJ)": -3.7, "rev-vdW-DF2": -3.7, "RPBE": -4.1, "ωB97M-V on a cluster": -6.1}, "spread_in_decades": 2.9}, {"celsius": 600, "log10_per_second": {"r²SCAN+rVV10": 2.0, "CCSD(T) on a cluster": 1.0, "HSE06-D3(BJ)": 2.8, "rev-vdW-DF2": 2.8, "RPBE": 2.5, "ωB97M-V on a cluster": 1.3}, "spread_in_decades": 1.8}]}]}, "notes": ["A separate search over sites and conformers found no product of this equation alone that lies more than 0.05 eV below this path's."], "states": {"about": "All of these are r²SCAN+rVV10's, unless a key names another method. An atom's number is its place in the cell, and a bonded neighbour is any atom within about 1.3 times the sum of the covalent radii, which at a saddle can be a mere contact. Energies count from the surface before the step, with any arriving gas far away. An imaginary wavenumber is from DFT's curvature along a direction that the optimiser's model gave, so its size is roughly a lower limit. Stiff vibrations are the harmonic ones above 1300 cm⁻¹, of the atoms around the reacting bonds alone. A slab's gap and edges are those of the whole thin slab at its k-points, surface states and underside included, so they aren't the material's own. Those points omit Γ, so they can overstate even the slab's gap, and serve only to compare states. Where a molecule has no bound empty level, its LUMO is a state of its box. The dipole is the whole cell's, and is positive where its positive end is on top. Bader's charges are left out where their basins were doubtful, and on a slab with covalent bonds between like atoms, where their signs can mislead. Hirshfeld's are on another scale, and are usually several times smaller. ", "in_order": [{"state": "the surface before the step", "is": "a minimum", "lengths_Å": {"Si49–Si42": 2.36}, "stiff_vibrations_per_cm": [2091, 3653, 3802], "bonded_neighbours_Å": {"Si42": "Si37 2.36, Si49 2.36, Si34 2.38, Ge50 2.41", "Si49": "O82 1.64, O80 1.65, Si42 2.36, Ge41 2.41"}, "hirshfeld_charges_e": {"Si42": -0.01, "Si49": 0.3}, "gap_eV": {"r²SCAN+rVV10": 1.71, "HSE06-D3(BJ)": 2.1}, "band_edges_from_the_vacuum_eV": {"r²SCAN+rVV10": {"highest_filled": -4.97, "lowest_empty": -3.26}, "HSE06-D3(BJ)": {"highest_filled": -5.2, "lowest_empty": -3.09}}, "dipole_e_Å": 0.06}, {"state": "the arriving gas", "is": "a molecule of H₂O", "lengths_Å": {"O85–H86": 0.96}, "stiff_vibrations_per_cm": [1629, 3778, 3882], "bonded_neighbours_Å": {"O85": "H86 0.96, H87 0.96", "H86": "O85 0.96"}, "hirshfeld_charges_e": {"O85": -0.31, "H86": 0.15}, "homo_lumo_gap_eV": {"r²SCAN+rVV10": 7.19, "HSE06-D3(BJ)": 7.95}}, {"state": "the adsorbed complex", "is": "a minimum off the path, the lowest that was found with the gas whole, which may lie at another site", "energy_eV": -0.5, "lengths_Å": {"O85–H86": 0.96, "O85–H81": 1.79, "H87–O82": 2.07}, "stiff_vibrations_per_cm": [1622, 2048, 3363, 3612, 3661, 3818], "bonded_neighbours_Å": {"H81": "O80 0.99", "O82": "H84 0.97, Si49 1.66", "O85": "H86 0.96, H87 0.97", "H86": "O85 0.96", "H87": "O85 0.97"}, "hirshfeld_charges_e": {"H81": 0.12, "O82": -0.28, "O85": -0.25, "H86": 0.16, "H87": 0.14}, "gap_eV": {"r²SCAN+rVV10": 1.71, "HSE06-D3(BJ)": 2.1}, "dipole_e_Å": -0.01}, {"state": "the path's start", "is": "a minimum", "energy_eV": -0.25, "lengths_Å": {"Si49–O85": 3.62, "Si42–H86": 4.6, "O85–H86": 0.96, "Si49–Si42": 2.36}}, {"state": "the saddle", "is": "a saddle", "energy_eV": 0.8, "lengths_Å": {"Si49–O85": 1.81, "Si42–H86": 2.31, "O85–H86": 0.99, "Si49–Si42": 3.18}, "angles_deg": {"H86–O85–Si49": 110, "Si42–Si49–O85": 69, "O85–H86–Si42": 132, "Si49–Si42–H86": 47}, "stiff_vibrations_per_cm": [1450, 2056, 3157, 3292, 3720, 3790], "bonded_neighbours_Å": {"Si42": "Si37 2.35, Si34 2.40, Ge50 2.43", "Si49": "O82 1.62, O80 1.65, O85 1.81, Ge41 2.39", "O85": "H86 0.99, H87 1.00, Si49 1.81", "H86": "O85 0.99"}, "hirshfeld_charges_e": {"Si42": -0.1, "Si49": 0.39, "O85": -0.12, "H86": 0.13}, "gap_eV": {"r²SCAN+rVV10": 1.39, "HSE06-D3(BJ)": 1.76}, "dipole_e_Å": -0.01}, {"state": "the path's end", "is": "a minimum", "energy_eV": -0.96, "lengths_Å": {"Si49–O85": 1.64, "Si42–H86": 1.49, "O85–H86": 2.41, "Si49–Si42": 3.85}, "stiff_vibrations_per_cm": [2100, 2164, 3692, 3698, 3803], "bonded_neighbours_Å": {"Si42": "H86 1.49, Si37 2.33, Si34 2.38, Ge50 2.39", "Si49": "O82 1.63, O85 1.64, O80 1.64, Ge41 2.39", "O85": "H87 0.97, Si49 1.64", "H86": "Si42 1.49"}, "hirshfeld_charges_e": {"Si42": 0.07, "Si49": 0.42, "O85": -0.28, "H86": -0.08}, "gap_eV": {"r²SCAN+rVV10": 1.8, "HSE06-D3(BJ)": 2.19}, "dipole_e_Å": -0.06}]}, "structures": {"about": "Positions in Å of the reacting groups and the atoms that hold them, with the vacuum along +z. The minima and saddles are r²SCAN+rVV10's. The slab is periodic in its plane, so two bonded atoms may be printed a cell apart.", "the path's start": "Si34 5.54 8.34 12.66; Si37 8.22 5.51 12.45; Ge41 4.19 4.10 13.93; Si42 6.96 6.89 13.90; Si49 5.50 5.60 15.25; Ge50 8.81 7.78 15.17; O80 4.43 6.71 15.87; O82 6.15 4.92 16.58; O85 5.99 8.76 16.94; H86 5.50 9.40 17.46; H87 5.33 8.09 16.69", "the saddle": "Si34 5.61 8.27 12.65; Si37 8.21 5.53 12.46; Ge41 4.13 4.10 14.00; Si42 6.86 6.71 13.98; Si49 4.75 5.34 15.93; Ge50 8.74 7.75 15.10; O80 3.34 5.35 16.79; O82 5.89 4.75 16.92; O85 4.81 7.13 16.21; H86 5.38 7.56 15.53; H87 3.95 7.61 16.34", "the path's end": "Si34 5.53 8.30 12.64; Si37 8.31 5.53 12.36; Ge41 4.10 4.11 14.07; Si42 7.04 6.87 13.79; Si49 4.38 5.33 16.11; Ge50 8.80 7.76 15.14; O80 2.88 5.34 16.78; O82 5.36 4.51 17.12; O85 4.74 6.92 15.97; H86 6.36 5.80 14.57; H87 4.13 7.50 16.46"}, "run_times": ["relaxations with the learned potential PET-MAD and D3(BJ), 2 runs (81 to 84 atoms): 56 to 186 s each on 8 vCPUs (AMD EPYC).", "search for the lowest product with the learned potential PET-MAD and D3(BJ), 2 runs (84 to 87 atoms): 263 to 516 s each on 16 vCPUs (AMD EPYC).", "search for the step's paths with the learned potential PET-MAD and D3(BJ) (87 atoms): 2,348 s on 16 vCPUs (AMD EPYC).", "starts for a second search with the learned potential PET-MAD and D3(BJ) (87 atoms): 313 s on 8 vCPUs (AMD EPYC).", "searches for saddles and their ends with a learned potential, and not DFT (87 atoms): 93 s on one shared H100.", "first guesses at the step's saddles with the learned potential PET-MAD and D3(BJ) (87 atoms): 329 s on 16 vCPUs (AMD EPYC).", "relaxations with a learned potential, and not DFT (87 atoms): 56 s on one shared H100.", "checks of the proposed structures with the learned potential PET-MAD and D3(BJ) (87 atoms): 25 s on 8 vCPUs (AMD EPYC).", "single points of a molecule or a capped cluster in HSE06-D3(BJ), ωB97M-V, r²SCAN+rVV10, in a triple-zeta basis, in PySCF, 2 runs (3 to 22 atoms): 12 to 168 s each on 8 vCPUs (AMD EPYC, Intel Xeon).", "CCSD(T) of a molecule or a capped cluster in a triple-zeta basis, with MP2 in a quadruple-zeta one, in PySCF (22 atoms): 1,408 s on 16 vCPUs (Intel Xeon).", "CCSD(T) of a molecule or a capped cluster in a triple-zeta basis, with MP2 in a quadruple-zeta one, in PySCF (3 atoms): 6 s on 8 vCPUs (AMD EPYC).", "single points of a molecule or a capped cluster in HSE06-D3(BJ), ωB97M-V, r²SCAN+rVV10, in a triple-zeta basis, in PySCF, 3 runs (25 atoms): 203 to 224 s each on 16 vCPUs (Intel Xeon).", "CCSD(T) of a molecule or a capped cluster in a triple-zeta basis, with MP2 in a quadruple-zeta one, in PySCF, in which at least one calculation stopped for want of memory, 3 runs (25 atoms): 90 to 101 s each on 16 vCPUs (Intel Xeon).", "CCSD(T) of a molecule or a capped cluster in a triple-zeta basis, with MP2 in a quadruple-zeta one, in PySCF, 3 runs (25 atoms): 1,511 to 2,461 s each on 32 vCPUs (AMD EPYC, Intel Xeon)."]}